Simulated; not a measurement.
{"formula": "PrLuSe3", "space_group": "Cmcm", "property": "refractive index and optical absorption", "method": {"name": "r²SCAN+rVV10 by independent particles, moved to HSE06's gap, without excitons, local fields, phonons or spin–orbit coupling", "program": "our DFT code"}, "notes": ["The 4f electrons of Pr are held in the core, so every transition from or to them is missing, and the real crystal can absorb light below these onsets.", "The onsets share the error of HSE06's gap. In our tests on six semiconductors with 4f electrons in the core, HSE06's gap was narrower than the measured one, mostly an edge of absorption, by 0.35 eV on average and by up to 0.6.", "Coordinates of k are in the reciprocal axes of the conventional cell.", "The remaining notes are on the crystal's structure and ground state.", "Pr is calculated as trivalent, with its 4f electrons held in the core, so their moment and levels are left out. Its PAW file is pslibrary's, regenerated with an added f projector that was set by agreement with VASP."], "caution": "Some of these results are doubtful; see the notes after them.", "structure": {"cell": {"a": 4.02, "b": 13.026, "c": 9.926}, "sites": [["Pr", "4c", 0, 0.2522, 0.25], ["Lu", "4a", 0, 0, 0], ["Se", "4c", 0, 0.9163, 0.25], ["Se", "8f", 0, 0.3573, 0.5613]], "relaxed_in": "r²SCAN+rVV10", "starting_structure": "a measured one from the Crystallography Open Database"}, "values": {"refractive_index_at_long_wavelengths": 2.74, "electronic_permittivity": 7.53, "refractive_index_at_589_nm": 3.11, "refractive_index_at_589_nm_by_polarisation": {"along a": 3.23, "along b": 3.07, "along c": 3.01}, "birefringence_at_long_wavelengths": 0.088, "birefringence_at_589_nm": 0.224, "abbe_number": null, "onset_of_direct_absorption_at_1_per_μm_eV": 2.13, "onset_above_band_gap_eV": 1.06, "onset_of_direct_absorption_at_10_per_μm_eV": 2.92, "direct_absorption_at_589_nm_per_μm": 0.54, "efficiency_of_an_ideal_solar_cell_0.5_μm_thick_by_direct_absorption_percent": 9.1}, "measured": ["The measured optical gap is 1.56 eV, at an unstated temperature, by diffuse reflectance, taken here to be of the form with space group Cmcm (Jin et al., Inorganic Chemistry, 2007). The calculation holds the 4f electrons of Pr in the core, and so leaves out their levels, which may set a measured gap.", "A measured optical gap includes the effect of vibrations, which usually narrow it, by as much as 1 eV in the widest gaps. The exciton's binding lowers it too, and only some calculations include that. It can lie above a calculated one where the gap is indirect or forbidden, or where it is read from a Tauc plot, which depends on the kind of transition that is assumed."], "ground_state": {"method": "r²SCAN+rVV10", "program": "our DFT code", "energy_above_hull_meV_per_atom": 0, "magnetic_order_without_4f_moments": "none"}, "notes_on_the_results": {"notes": ["Every transition is moved up by 0.41 eV, which makes the least direct gap 1.57 eV, as in HSE06. The band gap in HSE06 is 1.08 eV, and without phonons nothing is absorbed between the two.", "The transition across r²SCAN+rVV10's least direct gap, at a point near k = (0, 0.67, 0), is forbidden or nearly so: its Kane energy 2|p|²/m is under 0.01 eV. The first transition at that point whose mean Kane energy is 1 eV or more lies 0.64 eV higher.", "Direct absorption that is under 1 per μm, but can still matter in a thick piece, begins at the least direct gap of 1.57 eV.", "The polarisations' onsets lie close together: their spread, from where one reaches 1 per μm to where all do, is 0.01 eV.", "Up to 9 eV, the mean ε₂, smoothed, has peaks of 13 at 4.7 eV and 12 at 5.5 eV.", "Light of 589 nm lies above the direct gap, so the index there is the real part of a complex one, which we haven't tested and which can change fast with the wavelength. The mean index rises by 0.1788 from 656 to 486 nm, for an Abbe number of 11.8, which doesn't count, since the crystal absorbs at or near those wavelengths.", "Sunlight (AM1.5G) offers 44.7 mA/cm² above the band gap of 1.08 eV, of which a film 500 nm thick on a mirror, with no reflection at its front, absorbs 13.2 by direct transitions. With only the radiative loss of a perfect absorber with that gap, a film's efficiency would be 9.1%. With so indirect a gap a real film also absorbs with a phonon's help, as silicon does, and could be far more efficient.", "The remaining notes are on the crystal's structure and ground state.", "Learned potentials relaxed some other structures of this formula and put them higher, and DFT didn't calculate them, so one may still be lower.", "At its size, the gap in r²SCAN+rVV10 is typically 20 to 40% too narrow, by our tests, and can be under half the real one."], "on_the_method": {"known_error": "We have no test with 4f electrons held in the core, and in our tests on 54 other crystals with direct gaps over 1.2 eV, it missed the refractive index measured below the gap by 3% on average."}}, "run_times": {"this_property": ["Our DFT code, HSE06 single point with band energies (10 atoms, 81 k-points, bands at 3 k-points): 1.9 min on 16 vCPUs (AMD EPYC).", "Our DFT code, r²SCAN+rVV10 single point with independent-particle optics, 2 runs (10 atoms, 144 k-points): 35 s (1 k-point for the optics, 36 empty bands) and 15 min (68 empty bands) on 4 vCPUs.", "Together these used 94 vCPU-minutes."]}}